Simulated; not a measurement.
{"property": "XPS core-level shifts at a defect", "host": "Hf₀.₅Zr₀.₅O₂ in hafnia's polar orthorhombic form, with Hf and Zr in alternate (001) planes", "formula": "HfZrO4", "space_group": "Pc", "defect": "Ga on a site of Hf next to Ta on a site of Hf", "symbol": "Ga_Hf–Ta_Hf(-2)", "charge": -2, "series": ["Core-level shifts of Ga in Hf₀.₅Zr₀.₅O₂ in hafnia's polar orthorhombic form, with Hf and Zr in alternate (001) planes", "Core-level shifts of Ta in Hf₀.₅Zr₀.₅O₂ in hafnia's polar orthorhombic form, with Hf and Zr in alternate (001) planes", "Core-level shifts of the host's atoms around a guest on a site of Hf next to Ta on a site of Hf in Hf₀.₅Zr₀.₅O₂ in hafnia's polar orthorhombic form, with Hf and Zr in alternate (001) planes"], "method": "Every value is calculated by DFT, and not measured, in the plane-wave PAW program VASP 6.6.1. The cell has 144 sites, on a lattice from r²SCAN in our DFT code, with one mean-value k-point, a cutoff of 410 eV, a finer grid for the density than usual and the PAW files Ga_d_GW, Hf_sv_GW, O, Ta_pv and Zr_sv. The start is the lowest state of this charge in an earlier search of many sites, shapes and spins, in r²SCAN and HSE06. Its relaxation is in the meta-GGA r²SCAN, as a closed shell. That state's bonds, charges and core levels are used to choose at most three atoms, within 5.5 Å of the defect. On that structure, r²SCAN, the screened hybrid HSE06 and the GGA PBEsol give each one's binding energy as the difference of two total energies (ΔSCF), without and with a whole core hole. Its electron leaves the cell, the valence electrons relax, and the atoms and the other core electrons are held. The hole has no spin, and there is no spin–orbit coupling. Such an energy holds a constant of the PAW file, so only its shift is given, from a reference in the same supercell. Our own code aligns each cell with the perfect one by its far atoms' core levels, and takes out the potential of a charged defect's images, as Kumagai and Oba's point charges (Phys. Rev. B 89, 195205) in the crystal's calculated static permittivity. Bader charges are from critic2, with the smooth valence density summed in the whole density's basins, so they can differ from all-electron ones. The warm-ups start from neutral atoms' density, which in a charged cell draws a harmless warning from VASP's mixer (BRMIX).", "definitions": "A positive shift is to a higher binding energy. It's that between two peaks of one sample, with one Fermi level, in the limit of few defects. A defect that moves the Fermi level also moves all the peaks together, which isn't counted. A charged defect's own potential is counted, with no screening by free carriers or by a nearby defect of the other sign. The initial-state part is from the Kohn–Sham core level in the ground state, and the screening part is the rest, which is negative where the electrons screen the hole better than at the reference. The final state is the one that an SCF with a closed shell reached, and there are no satellites, widths or intensities. Few atoms lie beside a dilute defect, so a shift doesn't show that its peak could be seen. A small v is a vacancy.", "lab_check": "This method missed its lab check, whose mark was a mean miss of 25%. On 36 shifts of a host's atom with one or two known bonds changed, r²SCAN's mean miss was 0.63 eV, or 56% of the measured shifts' mean size (59% in HSE06 and 52% in PBEsol). Of the 34 that were measured at 0.3 eV or more, it gave 33 the right sign and 1 almost no shift, but it gave the smaller shift of Si–H in silicon the wrong sign. All are lines of O, C, Si, Ge or As, so no metal's line was checked, and none was measured at a lone defect in a bulk crystal. They are of the same bond at a surface, at an interface or in a film, where its strain, screening and charge differ. Our shift was too large in 13 of the 14 where our defect was charged (mostly O–H), and too small in 15 of the 22 where it was neutral. On 6 shifts between two forms of a guest, mostly in heavily doped or implanted samples, r²SCAN's mean miss was 2.55 eV (89%), with every sign right. Most of that miss is from two shifts in SiO₂ between forms of opposite charge, which it made about 2.5 times too large.", "known_error": "In our tests in r²SCAN, a cell about twice as large moved 35 shifts at 16 charged defects by a mean 0.02 eV (1.5% of their mean size) and at most 0.08, and 12 shifts at 6 neutral ones by a mean 0.04 eV (6%) and at most 0.15, at a deep defect in silicon. A cutoff of 600 eV with harder PAW files for the light elements moved 20 shifts by a mean 0.01 eV (0.7%). Like atoms' core levels in the perfect cells differ by up to 0.04 eV, and mostly by under 0.01, so a shift of under 0.1 eV means little. Searching 61 defects again, with three times the random moves, found a lower state at 7 of their 183 stable charges (4%).", "notes": ["In our test on one pair of gas molecules, the frozen core of this PAW file for Ta made the Ta 4f shift 16% larger than all-electron ΔSCF's in PySCF."], "lines": [{"line": "Ga 2p", "atom": "Ga1", "which": "the defect's own Ga", "neighbours_in_r²SCAN": "5 O at 1.99 to 2.47 Å", "Bader_charge_in_r²SCAN_e": 1.06, "against": "the line of Ga_Hf(-1) in the same crystal", "shift_eV": {"r²SCAN": -1.84, "HSE06": -2.0, "PBEsol": -1.66}, "agreement_between_methods": "The three methods agree on the sign. They span 0.34 eV, or 19% of their mean size.", "parts_in_r²SCAN_eV": {"initial_state": -1.1, "screening": -0.74}, "alignment_and_images_included_in_r²SCAN_eV": -0.18, "reference_sites_in_r²SCAN": [{"neighbours": "6 O at 1.95 to 2.25 Å", "Bader_charge_e": 1.98}]}, {"line": "Ta 4f", "atom": "Ta2", "which": "the defect's own Ta", "neighbours_in_r²SCAN": "7 O at 1.90 to 2.17 Å", "Bader_charge_in_r²SCAN_e": 2.88, "against": "the line of Ta_Hf(+1) in the same crystal", "note": "With the hole the far atoms feel only part of the charge that they do of a hole in the perfect crystal (56% in r²SCAN and 67% in PBEsol). So some charge may have fallen towards that hole, or another final state may lie close by, and this shift is less sure.", "shift_eV": {"r²SCAN": -1.66, "PBEsol": -1.52}, "no_value": {"HSE06": "With the core hole, the far atoms feel about half of the usual charge or less, by a rough test of ours. So unless a filled defect level is only polarised, the valence band may have given the defect much of an electron, leaving a hole spread over the cell, whose energy this cell can't give."}, "agreement_between_methods": "The two methods agree on the sign. They span 0.14 eV, or 9% of their mean size.", "parts_in_r²SCAN_eV": {"initial_state": -1.12, "screening": -0.54}, "alignment_and_images_included_in_r²SCAN_eV": -0.48, "reference_sites_in_r²SCAN": [{"neighbours": "7 O at 1.93 to 2.21 Å", "Bader_charge_e": 2.96}]}, {"line": "O 1s", "atom": "O3", "which": "the O whose bonds the defect changes most, or one of several such, which is on or near a site of its own, 1.9 Å from the nearest part of the defect", "neighbours_in_r²SCAN": "1 Ta at 1.90 Å, 2 Zr at 2.13 to 2.23 Å and 1 O at 2.43 Å", "Bader_charge_in_r²SCAN_e": -1.26, "against": "the line of O on the same kind of site in the perfect crystal", "shift_eV": {"r²SCAN": -0.78, "HSE06": -0.82, "PBEsol": -0.72}, "shift_from_the_mean_line_of_all_its_sites_eV": {"r²SCAN": -0.56, "HSE06": -0.58, "PBEsol": -0.49}, "agreement_between_methods": "The three methods agree on the sign. They span 0.10 eV, or 13% of their mean size.", "parts_in_r²SCAN_eV": {"initial_state": -0.53, "screening": -0.25}, "alignment_and_images_included_in_r²SCAN_eV": -0.39, "reference_sites_in_r²SCAN": [{"share": 0.25, "neighbours": "2 Hf at 2.12 to 2.24 Å and 2 Zr at 2.15 to 2.26 Å", "Bader_charge_e": -1.34, "shift_from_the_mean_eV": 0.21}, {"is_this_atom's": true, "share": 0.25, "neighbours": "2 Hf at 2.13 to 2.25 Å and 2 Zr at 2.13 to 2.26 Å", "Bader_charge_e": -1.35, "shift_from_the_mean_eV": 0.23}, {"share": 0.25, "neighbours": "2 Hf at 2.04 to 2.13 Å and 1 Zr at 2.17 Å", "Bader_charge_e": -1.33, "shift_from_the_mean_eV": -0.22}, {"share": 0.25, "neighbours": "2 Zr at 2.04 to 2.16 Å and 1 Hf at 2.13 Å", "Bader_charge_e": -1.32, "shift_from_the_mean_eV": -0.22}]}], "structure_in_r²SCAN": {"shape": "One Ga lies on a 7-fold site of Hf, with 5 O at 1.99 to 2.47 Å. One Ta lies on a 7-fold site of Hf, with 7 O at 1.90 to 2.17 Å. Those two atoms are 3.66 Å apart.", "largest_force_eV_per_Å": 0.03, "triplet_above_the_closed_shell_at_this_structure_and_k_point_eV": 1.28, "nearest_and_most_shifted_atoms": {"columns": "atom, x, y and z (Å from the defect's middle), Bader charge (e), and initial-state shift (eV; Ga 2p, Hf 4f, O 1s, Ta 4f and Zr 3d) from its own site in the perfect crystal, or for one of the defect's own atoms from its reference", "rows": ["Ga1 -1.361 1.225 -0.075 +1.06 -1.10", "Ta2 1.361 -1.225 0.075 +2.88 -1.12", "O3 0.233 -0.745 -1.378 -1.26 -0.53", "O4 -2.261 2.906 -0.646 -1.31 -0.35", "O5 -0.009 -0.359 1.252 -1.28 -0.20", "O6 0.520 -3.006 -0.383 -1.30 -0.17", "O7 3.026 -2.212 -0.627 -1.32 +0.10", "O8 1.833 -2.226 1.896 -1.32 -0.21", "O9 2.462 0.199 -1.133 -1.32 -0.32", "O10 2.551 0.109 1.312 -1.33 -0.04", "O11 0.503 2.175 -0.664 -1.31 -0.39", "O12 -0.839 2.089 1.887 -1.31 -0.37", "O13 -2.840 0.147 1.322 -1.32 -0.59", "O14 -3.294 -0.142 -1.351 -1.29 -0.80", "Zr15 -1.665 -1.092 -2.291 +2.60 -0.41", "Zr16 0.907 1.130 -2.382 +2.64 -0.36", "Zr17 -1.696 3.822 -2.447 +2.65 -0.40", "Hf18 -4.063 -1.213 0.134 +2.64 -0.58", "Zr19 -4.361 1.158 -2.461 +2.66 -0.46", "O20 -5.735 -0.183 -1.142 -1.32 -0.45"]}, "references": {"Ga_Hf(-1)": "One Ga lies on a 7-fold site of Hf, with 6 O at 1.95 to 2.25 Å.", "Ta_Hf(+1)": "One Ta lies on a 7-fold site of Hf, with 7 O at 1.93 to 2.21 Å."}, "primitive_cell_Å": ["0.0000 5.0511 0.0000", "-0.0077 0.0000 5.0781", "5.2654 0.0000 -0.0080"], "supercell_matrix": [[-2, 1, -1], [1, -2, -1], [-1, -2, 1]], "nearest_image_Å": 12.5}, "run_times": ["r²SCAN relaxation in VASP, with core levels and a triplet's single point, 3 runs (144 atoms): 697 to 1,247 s each on 16 vCPUs (AMD EPYC, Intel Xeon).", "r²SCAN relaxation of the perfect cell in VASP, with core levels (144 atoms): 273 s on 16 vCPUs (Intel Xeon).", "r²SCAN single point in VASP, and its Bader charges in critic2, 4 runs (144 atoms): 282 to 463 s each on 16 vCPUs (AMD EPYC, Intel Xeon).", "r²SCAN single points without a core hole and with each, in VASP, from a semilocal warm-up, 4 runs (144 atoms): 418 to 1,704 s each on 16 vCPUs (AMD EPYC, Intel Xeon).", "HSE06 single point without a core hole, in VASP, from a semilocal warm-up, 4 runs (144 atoms): 992 to 1,688 s each on 16 vCPUs (AMD EPYC, Intel Xeon).", "HSE06 single point with a core hole, in VASP, from a semilocal warm-up, 9 runs (144 atoms): 1,130 to 1,875 s each on 16 vCPUs (AMD EPYC, Intel Xeon).", "PBEsol single points without a core hole and with each, in VASP, from a semilocal warm-up, 4 runs (144 atoms): 339 to 635 s each on 16 vCPUs (AMD EPYC, Intel Xeon).", "PBEsol single point without a core hole, in VASP, from a semilocal warm-up (144 atoms): 182 s on 16 vCPUs (AMD EPYC)."]}